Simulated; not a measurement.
{"formula": "RhGaGe", "space_group": "Ima2", "property": "optical response and colour of a metal", "method": {"name": "r²SCAN", "program": "dft", "known_error": "In our tests on 21 metals, its reflectance near 633 nm missed the measured one by 4 percentage points in the median, but by 19 to 28 in copper, TiN and AuAl₂, and in an earlier test by 38 in VN."}, "notes": ["The spectrum is that of independent particles, without local fields or spin–orbit coupling. The free electrons' damping isn't calculated, but taken as 0.1 eV. The transitions between bands are smeared by 0.1 eV, and their lifetimes, which would smooth peaks and dips, are left out.", "A reflectance is a flat surface's at normal incidence, and the colour is that of its mirror reflection in daylight. They and ε are means over polarisations. The film is free-standing and has that mean ε, and the sunlight is AM1.5G. The sphere is far smaller than the wavelength, and a value for a range is a mean over photon energy.", "The lowest plasmon is taken as the first energy at which ε₁ rises through zero with an ε₂ under 2, or under 5 if that zero is sharp. The strongest peak of energy loss can lie far higher. Over 8 eV ε₁ often grazes zero, so the plasmon can be many eV wide, and another zero could have counted. Its energy hasn't been tested against measurement."], "values": {"unscreened_plasma_energy_of_free_electrons_eV": 6.06, "least_unscreened_plasma_energy_over_polarisations_eV": 4.99, "polarisation_of_plasmon_and_onset": "along c", "lowest_plasmon_eV": 17.36, "interband_onset_eV": null, "reflectance_percent": {"450 nm": 48, "550 nm": 57, "633 nm": 62, "650 nm": 63}, "permittivity_at_633_nm": {"ε1": -9.2, "ε2": 16}, "interband_ε2": {"0.5 eV": 62, "0.75 eV": 38, "1 eV": 34, "1.25 eV": 32, "1.5 eV": 24, "2 eV": 14, "3 eV": 12, "5 eV": 11}, "plasmonic_quality_−ε1/ε2_at_633_nm": 0.59, "colour_CIELAB": {"L*": 80, "a*": 1, "b*": 9, "C*": 9}, "sunlight_absorbed_by_an_opaque_piece_percent": 36, "daylight_through_a_10_nm_film_percent": 32, "width_of_hyperbolic_range_eV": 0.0, "absorption_of_a_small_sphere_in_water_um2_per_um3": {"400 to 700 nm": 17, "700 to 1350 nm": 4.9}, "mean_interband_ε2_from_800_to_2500_nm": 35}, "structure": {"cell": {"a": 5.453, "b": 5.849, "c": 5.887}, "sites": [["Rh", "4a", 0, 0, 0], ["Ga", "4b", 0.25, 0.1536, 0.3447], ["Ge", "4b", 0.25, 0.66, 0.159]], "relaxed_in": "r²SCAN", "starting_structure": "a calculated one from the Alexandria database"}, "ground_state": {"method": "r²SCAN", "program": "dft", "energy_above_hull_meV_per_atom": 132, "magnetic_order": "none"}, "notes_on_the_results": {"notes": ["The free electrons' plasma energy is 6.06 eV (5.0 along a, 6.5 along b and 6.6 along c). The plasmon is given for light polarised along c, where the crystal conducts best. That polarisation's ε₁ first rises through zero at 3.81 eV, but with an ε₂ of 11 that is too damped to count as a plasmon. The lowest zero that is sharp, or has little loss, is the plasmon at 17.36 eV.", "For light polarised along c, the ε₂ of the transitions between bands is already over 1 at 0.3 eV, the lowest energy that is looked at, so no onset is given. A clear window, in which it stays under 1 just above the plasmon, is looked for only where the plasmon lies under 5 eV.", "At 633 nm, by axis, ε is 3.9 + 13i along a, −16 + 17i along b and −15 + 17i along c. Depending on the polarisation, it reflects 42% along a, 73% along b and 72% along c, a contrast of 31 points.", "The absorption of a small sphere of it in water has no strong, clear peak between 0.5 and 5 eV, but rises to 47 μm² per μm³ by 5 eV. The sphere's plasmon needs ε₁ near −3.5 and a small ε₂.", "From 1.37 eV to 3.88 eV, ε₁ is negative for one polarisation and positive for another, and that is the widest of several such stretches. But to count as hyperbolic it has to be larger in size than ε₂ in both, and no such range is 0.05 eV wide. Within that stretch it comes nearest at 2.40 eV, where ε is 7.1 + 12i along a, −6.8 + 11i along b and −7.3 + 12i along c."]}, "run_times": {"this_property": ["r²SCAN single point with independent-particle optics (6 atoms, 9×9×9 k-mesh, 85 bands, k·p interpolation between the k-points): 97 s on 4 vCPUs (AMD EPYC)."]}}